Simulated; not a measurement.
{"formula": "ScTa2B6", "space_group": "P6/mmm", "property": "relaxed structure and formation energy", "method": {"name": "r²SCAN", "program": "dft", "known_error": "On alloys and other crystals with few anions or none in our tests, it missed measured formation enthalpies by 0.05 eV per atom and volumes by 1.5% on average. Its competing phases and elements may have used one too. Put on one zero, their energies agreed within 0.13 meV per atom in nine of ten, but about one magnetic run in fifty ended in another state."}, "notes": ["A learned potential took the relaxation's first steps, and DFT finished it. No distortion of lower symmetry was looked for, except any that an order of spins or orbitals brings, so the crystal may be unstable against one.", "The values with spin–orbit coupling rest on a further run, with no atom moved. All the others leave it out.", "The hull is built from a list of measured and predicted phases of these elements, in the same method. Most of those were relaxed by a learned potential and then loosely by DFT, which in a few left the potential's cell as it was.", "In our tests the cohesive energies of 22 transition metals missed by 0.4 eV per atom on average, and a compound carries its elements' errors in proportion.", "The states at the Fermi level are averaged over about 0.1 eV.", "The formation energy is relative to hcp Sc (ferromagnetic in r²SCAN, unlike the real metal; the moments lower that metal by about 40 meV per Sc atom), bcc Ta and α-rhombohedral B."], "values": {"formation_energy_eV_per_atom": -0.877, "energy_above_hull_meV_per_atom": 15, "cohesive_energy_eV_per_atom": 7.22, "band_gap_eV": 0.0, "states_at_fermi_level_per_eV_per_atom": 0.2, "unenhanced_sommerfeld_coefficient_mJ_per_K2_per_mol_of_atoms": 0.46, "density_g_per_cm3": 9.41, "volume_Å3_per_atom": 9.25, "magnetic_order": "none", "formation_energy_with_spin_orbit_eV_per_atom": -0.873, "band_gap_with_spin_orbit_eV": 0.0, "states_at_fermi_level_with_spin_orbit_per_eV_per_atom": 0.2, "dimensions_of_bonding": 3, "is_polar": false, "nearest_neighbours_Å": {"B–B": 1.78, "Sc–B": 2.45, "Ta–B": 2.45}, "neighbours": {"Sc": "12 B at 2.45 Å, 6 Ta at 3.09 Å and 2 Sc at 3.35 Å", "Ta": "12 B at 2.45 Å, 3 Sc at 3.09 Å and 5 Ta (3 at 3.09 and 2 at 3.35 Å)", "B": "3 B (1 at 1.78 and 2 at 1.79 Å), 4 Ta at 2.45 Å and 2 Sc at 2.45 Å"}, "lowest_mixture_of_other_formulas": [{"formula": "ScTaB4", "space_group": "Immm", "share_of_atoms": 0.667, "formation_energy_eV_per_atom": -0.948, "structure_is_from": "Alexandria"}, {"formula": "Ta5B12", "space_group": "R-3m", "share_of_atoms": 0.236, "formation_energy_eV_per_atom": -0.711, "structure_is_from": "our own calculations"}, {"formula": "Ta3B4", "space_group": "Immm", "share_of_atoms": 0.097, "formation_energy_eV_per_atom": -0.827, "structure_is_from": "the Materials Project"}], "energy_above_that_mixture_meV_per_atom": 3}, "structure": {"cell": {"a": 5.354, "c": 3.353}, "sites": [["Sc", "1a", 0, 0, 0], ["Ta", "2c", "1/3", "2/3", 0], ["B", "6k", 0.3337, 0, 0.5]], "relaxed_in": "r²SCAN", "before_relaxation": {"source": "a calculated one from the Alexandria database", "space_group": "P6/mmm", "cell": {"a": 5.379, "c": 3.356}, "sites": [["Sc", "1a", 0, 0, 0], ["Ta", "2c", "1/3", "2/3", 0], ["B", "6k", 0.3336, 0, 0.5]]}}, "notes_on_the_results": {"notes": ["The crystal lies 15 meV per atom above another structure of this formula, one from our own calculations in space group R-3m. That structure has a formation energy of −0.892 eV per atom and 9.2 Å³ per atom, and is listed with 9 atoms in its primitive cell. On its own mesh of k-points, that structure's gap is zero in r²SCAN.", "The relaxed crystal is itself among the listed phases, one from Alexandria.", "No lower state came from starting with parallel spins."]}, "run_times": {"relaxation_and_ground_state": ["The learned potential PET-MAD, first guess at the structure, which DFT may not use (9 atoms): 8 s on 4 vCPUs (AMD EPYC).", "r²SCAN single point, 5 runs (9 atoms): from 7 s (539 k-points, light settings) to 16 s (1,215 k-points) on 4 vCPUs, summing to 52 s.", "r²SCAN relaxation (9 atoms, 539 k-points, 5 steps): 8 s on 4 vCPUs (Intel Xeon).", "r²SCAN relaxation (9 atoms, 1,215 k-points, 4 steps): 7 s on 16 vCPUs (AMD EPYC).", "r²SCAN single point with band energies (9 atoms, 768 k-points, bands at 209 k-points): 9 s on 4 vCPUs (Intel Xeon).", "r²SCAN single point with density of states (9 atoms, 324 k-points, 2,592-point k-mesh for the density of states): 10 s on 4 vCPUs (Intel Xeon).", "r²SCAN+SOC single point with density of states (9 atoms, 324 k-points, 2,592-point k-mesh for the density of states): 11 s on 16 vCPUs (AMD EPYC).", "Together these used 11 vCPU-minutes."]}}